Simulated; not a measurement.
{"compound": "Sc(C11H20NO2)3", "formula": "C33H60N3O6Sc", "g_per_mol": 639.8, "ligands_with_charges_guessed_from_their_bond_lengths": {"C11H20NO2": "COCCN=C(C)C=C([O-])C(C)(C)C, bound 2 by 1 N and 1 O, 1 by 1 N and 2 O in the start"}, "crystal": "This packing is hypothetical. The start is the measured structure of Er(C11H20NO2)3 (Nikki L. Edleman et al., 2002, doi:10.1021/ic020299h; COD 4318579), with its Er replaced by Sc. A real crystal of the compound, if there is one, may pack or join in another way, which would probably make it less volatile. As it's used here, it's in P-1 and is made of molecules, with 2 C33H60N3O6Sc in a primitive cell.", "method": "Plane-wave PAW DFT in VASP 6.6.1, at 520 eV, without spin–orbit coupling. rev-vdW-DF2 relaxed the crystal, with its cell and in its starting symmetry unless a mode at Γ proved clearly unstable, and the free molecule. r²SCAN-D4, r²SCAN+rVV10 and, in all but the dearest crystals, PBE0-D4 are single points on those structures. The compound is taken to stay this crystal and to evaporate whole: melting, other crystal forms, the loss of a ligand and decomposition weren't calculated, so a value doesn't show that it can be sublimed. Each molecule is in a cube that keeps it over 9 Å from its images, with a dipole correction. The crystal's k-mesh is 2×2×1 for its energies, in a primitive cell of 9.9×10.8×18.1 Å, and repeats over at least 10.5 Å for its relaxation. PBE0's exact exchange is cut off at 7 Å in both phases. No larger or smaller molecule was tried in the vapour. Its vibrations weren't calculated, so it has no vapour pressure, and the crystal's stability is untested.", "known_errors": ["In a check against measurements, rev-vdW-DF2 met our marks for enthalpies and temperatures, but missed our mark for changes between like compounds. They're mostly halides, carbonyls, cyclopentadienyls and β-diketonates, with no amide or alkoxide. Some vibrations, single points and gases' shapes were redone after its first scores.", "On 69 measured crystals the enthalpy's mean error was 13% in rev-vdW-DF2, 13% in r²SCAN-D4, 19% in r²SCAN+rVV10 and 11% in PBE0-D4, with biases of +8%, +3%, +17% and +3%. Part of that is the measurements', as two of one compound differ by 13% on average, in the 39 that have several. In rev-vdW-DF2 the change between 92 like pairs was off by 14 kJ/mol (81% of its mean size), with the right sign in 40 of the 53 changes of 10 kJ/mol or more.", "On 29, the kelvins at which a measured pressure is reached were off by 8%, 12%, 8% and 12%, in that order of methods, and the pressures by a mean 1.0, 1.6, 1.0 and 1.7 powers of ten. For the 16 metal-organics, hypothetical packings included, log10 of the calculated pressure over the measured one averaged +1.2, +1.9, +0.1 and +2.4, and 9 M(acac)3's entropies of sublimation were 12 to 20% too high, which r²SCAN+rVV10's high enthalpies offset.", "Hypothetical packings were off by 24% in 25 enthalpies and 15% in 6 temperatures, in rev-vdW-DF2. The worst temperature, ZrBr4's, was off by -44%.", "A second DFT program, our DFT code, repeated 44 early crystals' static energies on the same structures. It differed by a mean 1.5% in r²SCAN+rVV10, but was always lower in rev-vdW-DF2: by 4 to 7% for compounds with carbon, and by up to 18% for halides.", "In small crystals, 680 eV (six tested) or finer grids (five) moved the static energies by 0.6% at most. Another 3 Å on the least vacuum and the mesh's least repeat (eleven) moved them by up to 0.3%, or 2% in SbI3. A larger cell for the vibrations moved six crystals' entropies by up to 1.6%, and their lowest optical modes by up to 7%, but in 39 whose first cell had forces of over 0.04 eV/Å it moved the entropy by up to 6%, and in 17 of those a low mode by 10 to 58%. ", "For a random 30 early molecules of over 35 atoms, a longer search of the gas's shapes, from another seed, gained at most 0.6 kJ/mol (0.3% of the static energy). "], "spin": {"net_unpaired_electrons": "0", "about": "No other spin of the crystal's own molecule was calculated."}, "sublimation": [{"change": "Sc(C11H20NO2)3, crystal → Sc(C11H20NO2)3, gas", "static_energy_kJ_per_mol": {"rev-vdW-DF2": 180.8, "r²SCAN-D4": 156.6, "r²SCAN+rVV10": 189.3, "PBE0-D4": 142.0, "range": "47.3 kJ/mol, 28% of their mean size"}, "enthalpy_at_298_K_kJ_per_mol_guessed_as_2RT_less": {"rev-vdW-DF2": 175.8, "r²SCAN-D4": 151.6, "r²SCAN+rVV10": 184.4, "PBE0-D4": 137.0, "range": "47.4 kJ/mol, 29% of their mean size"}}], "parts_of_the_first_static_energy_kJ_per_mol": {"parting_the_rigid_molecules_in_rev-vdW-DF2": 203.5, "their_relaxing_in_the_gas_in_rev-vdW-DF2": -22.7, "the_D4_term_of_r²SCAN-D4": 121.5, "the_D4_term_of_PBE0-D4": 189.7}, "in_rev-vdW-DF2": {"mean_bonds_Å": {"relaxed_crystal": {"Sc–O": 2.163, "Sc–N": 2.368}, "gas": {"Sc–O": 2.233, "Sc–N": 2.309}}, "crystal": {"density_g_per_cm3": 1.212, "short_contacts_between_molecules_Å": {"C···H": 2.71, "H···H": 2.14, "O···H": 2.63}, "space_group": "P-1", "hall_symbol": "-P 1", "cell_Å_and_degrees": [9.944, 10.79, 18.056, 103.015, 97.03, 108.308], "fractional_sites": "Sc 0.1513 0.4363 0.2253; O 0.8719 0.5054 0.4245; O 0.2905 0.1241 0.3465; O 0.3420 0.5597 0.3043; O 0.9600 0.2753 0.1711; O 0.0511 0.5317 0.1582; O 0.2446 0.2621 0.1741; N 0.0653 0.5700 0.3136; N 0.1194 0.2954 0.3150; N 0.3141 0.5071 0.1475; C 0.2966 0.7390 0.3864; C 0.8762 0.1384 0.2526; C 0.2300 0.6759 0.1108; C 0.1414 0.6878 0.3647; C 0.0026 0.1938 0.3143; C 0.3337 0.6114 0.1181; C 0.3882 0.6762 0.3570; C 0.8596 0.1797 0.1860; C 0.0922 0.6296 0.1266; C 0.8080 0.4185 0.4692; C 0.3835 0.0551 0.3200; C 0.0702 0.7823 0.4045; C 0.9895 0.1284 0.3807; C 0.4676 0.6665 0.0862; C 0.1623 0.1194 0.1547; C 0.6056 0.8696 0.4524; C 0.6171 0.7750 0.3144; C 0.6083 0.6337 0.4083; C 0.6922 0.2194 0.0862; C 0.7434 0.0017 0.0601; C 0.5873 0.0471 0.1549; C 0.8277 0.5843 0.0817; C 0.0075 0.7659 0.0440; C 0.9859 0.7980 0.1844; C 0.8319 0.4368 0.3434; C 0.3528 0.2675 0.3575; C 0.9069 0.5291 0.2968; C 0.2437 0.3345 0.3792; C 0.4220 0.4419 0.1478; C 0.3432 0.2902 0.1230; C 0.5537 0.7403 0.3842; C 0.7196 0.1115 0.1226; C 0.9794 0.6947 0.1081; H 0.3451 0.8367 0.4304; H 0.7858 0.0574 0.2605; H 0.2573 0.7592 0.0843; H 0.8570 0.4716 0.5306; H 0.8299 0.3222 0.4543; H 0.6891 0.3935 0.4592; H 0.4906 0.0961 0.3605; H 0.4013 0.0648 0.2620; H 0.3313 0.9470 0.3165; H 0.0228 0.8251 0.3624; H 0.1505 0.8680 0.4502; H 0.9829 0.7283 0.4301; H 0.0734 0.0833 0.3886; H 0.8823 0.0492 0.3696; H 0.0028 0.2046 0.4359; H 0.5680 0.6927 0.1293; H 0.4681 0.7576 0.0689; H 0.4702 0.5909 0.0343; H 0.2372 0.0623 0.1540; H 0.0901 0.0858 0.0969; H 0.0987 0.1024 0.1991; H 0.5755 0.9520 0.4369; H 0.7248 0.9061 0.4697; H 0.5622 0.8508 0.5038; H 0.5821 0.6841 0.2644; H 0.7365 0.8147 0.3301; H 0.5810 0.8527 0.2965; H 0.5747 0.5402 0.3600; H 0.5642 0.6068 0.4581; H 0.7274 0.6731 0.4255; H 0.7849 0.2701 0.0631; H 0.6735 0.2987 0.1298; H 0.5950 0.1713 0.0389; H 0.8405 0.0461 0.0378; H 0.6495 0.9562 0.0106; H 0.7573 0.9199 0.0838; H 0.5735 0.1239 0.2022; H 0.5948 0.9625 0.1776; H 0.4884 0.0063 0.1086; H 0.7979 0.5364 0.1279; H 0.8226 0.5044 0.0301; H 0.7477 0.6307 0.0664; H 0.1132 0.8491 0.0600; H 0.0026 0.6941 0.9887; H 0.9241 0.8112 0.0339; H 0.0944 0.8771 0.2065; H 0.9600 0.7459 0.2294; H 0.9069 0.8487 0.1753; H 0.7126 0.4048 0.3228; H 0.8598 0.3441 0.3329; H 0.3856 0.2877 0.3036; H 0.4511 0.3114 0.4050; H 0.8673 0.4712 0.2349; H 0.8709 0.6174 0.3047; H 0.2120 0.3122 0.4324; H 0.3007 0.4448 0.3933; H 0.4869 0.4715 0.2076; H 0.4981 0.4673 0.1092; H 0.2810 0.2554 0.0623; H 0.4184 0.2342 0.1280"}, "gas": {"Sc(C11H20NO2)3": {"search": "The learned potential OrbMol-v2 relaxed 48 shaken starts, with any groups turned, and no other isomer tried. DFT relaxed the shape that it has in the crystal's start, and the potential's lowest. They ended within 0.3 kJ/mol.", "ligand_atoms_at_bonding_distance": "Sc has 3 N and 4 O", "dipole_D": 2.35, "structure_Å": "Sc 0.024 -0.231 -0.224; O 1.803 3.009 3.123; O -2.638 -1.363 3.569; O 0.867 -1.832 0.791; O -1.414 0.948 -1.102; O 1.325 0.622 -1.625; O -2.145 -1.845 -0.061; N 1.631 0.884 0.982; N -1.195 0.475 1.645; N -0.124 -1.708 -1.967; C 2.911 -1.039 1.686; C -2.760 1.965 0.542; C 0.751 -0.294 -3.721; C 2.743 0.368 1.458; C -2.180 1.355 1.700; C 0.066 -1.450 -3.249; C 2.016 -2.045 1.366; C -2.390 1.734 -0.774; C 1.412 0.622 -2.914; C 1.224 3.596 4.277; C -3.222 -2.640 3.779; C 3.954 1.224 1.774; C -2.784 1.800 3.021; C -0.386 -2.419 -4.329; C -3.472 -1.459 0.311; C 3.544 -3.740 2.551; C 2.693 -4.141 0.232; C 1.122 -4.238 2.198; C -2.043 3.159 -2.775; C -3.670 1.252 -2.847; C -4.237 3.335 -1.567; C 1.876 3.078 -3.087; C 2.503 1.620 -5.018; C 3.754 1.424 -2.856; C 0.929 3.072 1.996; C -1.257 -1.470 3.204; C 1.523 2.331 0.804; C -0.689 -0.092 2.902; C -0.728 -2.978 -1.581; C -2.167 -2.756 -1.165; C 2.354 -3.528 1.608; C -3.104 2.386 -1.968; C 2.372 1.678 -3.492; H 3.853 -1.328 2.144; H -3.578 2.657 0.728; H 0.860 -0.208 -4.799; H 1.954 3.506 5.092; H 0.290 3.075 4.567; H 0.991 4.667 4.113; H -2.729 -3.175 4.614; H -3.149 -3.269 2.870; H -4.280 -2.480 4.027; H 4.337 1.688 0.849; H 4.759 0.612 2.199; H 3.703 2.032 2.472; H -3.631 2.475 2.846; H -2.044 2.345 3.632; H -3.125 0.938 3.610; H 0.210 -3.345 -4.310; H -0.267 -1.966 -5.320; H -1.442 -2.705 -4.206; H -4.087 -2.359 0.500; H -3.941 -0.863 -0.493; H -3.399 -0.866 1.227; H 4.481 -3.349 2.128; H 3.687 -4.819 2.724; H 3.376 -3.259 3.528; H 1.862 -4.008 -0.476; H 2.894 -5.220 0.336; H 3.587 -3.661 -0.198; H 0.240 -4.098 1.558; H 0.885 -3.844 3.199; H 1.322 -5.317 2.294; H -1.238 2.481 -3.090; H -1.600 3.969 -2.171; H -2.502 3.609 -3.671; H -2.871 0.550 -3.127; H -4.111 1.671 -3.766; H -4.459 0.697 -2.315; H -3.867 4.173 -0.955; H -5.025 2.813 -1.002; H -4.699 3.760 -2.472; H 1.752 3.149 -1.998; H 0.909 3.308 -3.561; H 2.604 3.842 -3.407; H 2.890 0.647 -5.358; H 1.538 1.806 -5.517; H 3.207 2.398 -5.355; H 4.141 0.432 -3.139; H 3.685 1.463 -1.759; H 4.473 2.186 -3.197; H 0.765 4.133 1.707; H -0.049 2.635 2.260; H -1.151 -2.126 2.320; H -0.686 -1.922 4.044; H 0.837 2.517 -0.042; H 2.487 2.795 0.526; H -0.865 0.564 3.771; H 0.401 -0.208 2.804; H -0.180 -3.359 -0.704; H -0.690 -3.751 -2.365; H -2.756 -2.315 -1.995; H -2.649 -3.705 -0.855"}}}, "run_times": ["r²SCAN single point on a molecule, to choose its spin, in VASP (103 atoms): 130 s on 32 vCPUs (Intel Xeon).", "rev-vdW-DF2 relaxation of a crystal and its cell in VASP (206 atoms): 2,102 s on 32 vCPUs (AMD EPYC).", "single points on a crystal, up to r²SCAN+rVV10, in VASP (206 atoms): 869 s on 32 vCPUs (Intel Xeon).", "single points on a crystal, up to PBE0, in VASP (206 atoms): 5,926 s on 32 vCPUs (Intel Xeon).", "rev-vdW-DF2 single point on a molecule in its crystal's shape, in VASP (103 atoms): 326 s on 32 vCPUs (Intel Xeon).", "a search of a molecule's shapes, with the learned potential OrbMol-v2 (103 atoms): 491 s on 8 vCPUs (Intel Xeon).", "rev-vdW-DF2 relaxation of a molecule in VASP, 2 runs (103 atoms): 3,097 to 3,837 s each on 32 vCPUs (AMD EPYC).", "single points on a molecule, up to r²SCAN+rVV10, in VASP (103 atoms): 1,586 s on 32 vCPUs (AMD EPYC).", "single points on a molecule, up to PBE0, in VASP (103 atoms): 2,023 s on 32 vCPUs (AMD EPYC)."]}